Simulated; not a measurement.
{"formula": "BiBr2Cl", "space_group": "C2/m", "property": "relaxed structure and formation energy", "method": {"name": "r²SCAN+rVV10", "program": "dft", "known_error": "On layered crystals in our tests, it missed measured formation enthalpies by 0.08 eV per atom and volumes by 1.9% on average. Its competing phases and elements may have used any of our builds. Put on one zero, their energies agreed within 0.13 meV per atom in nine of ten, but about one magnetic run in fifty ended in another state."}, "notes": ["The values with spin–orbit coupling rest on a further run, with no atom moved. All the others leave it out. In our tests on four compounds of Pb, formation energies lay 0.12 eV per atom below measured enthalpies on average without the coupling, and 0.03 below with it.", "The hull is built from a list of measured and predicted phases of these elements, in the same method. Most of those were relaxed by a learned potential and then loosely by DFT, which in a few left the potential's cell as it was.", "Without spin–orbit coupling, which lowers free atoms of Tl, Pb, Bi and Po, the cohesive energy is too high.", "The formation energy is relative to rhombohedral Bi, solid Br₂ and Cl₂ molecules.", "Without spin–orbit coupling, the gap in r²SCAN+rVV10 of a compound of Pb, Bi or Po can be far wider than the real one, as it is in PbTe and Bi₂Te₃.", "With spin–orbit coupling a gap in r²SCAN+rVV10 is usually too narrow, so it needn't be nearer the real one than the gap without."], "caution": "Some of these results are doubtful; see the notes after them.", "structure": {"cell": {"a": 7.15, "b": 12.079, "c": 6.732, "beta": 110.19}, "sites": [["Bi", "4g", 0, 0.1661, 0], ["Br", "8j", 0.2465, 0.1671, 0.7414], ["Cl", "4i", 0.2235, 0, 0.2469]], "relaxed_in": "r²SCAN+rVV10", "before_relaxation": {"source": "a calculated one, made by putting other elements into a structure from the Materials Project or the Crystallography Open Database and relaxing it with the learned potential PET-OMat", "space_group": "C2/m", "cell": {"a": 7.478, "b": 12.39, "c": 7.508, "beta": 108.73}, "sites": [["Bi", "4g", 0, 0.1676, 0], ["Br", "8j", 0.2369, 0.1797, 0.7609], ["Cl", "4i", 0.2002, 0, 0.2143]]}}, "values": {"formation_energy_eV_per_atom": -0.939, "energy_above_hull_meV_per_atom": 13, "cohesive_energy_eV_per_atom": 2.64, "band_gap_eV": 3.12, "gap_is_direct": false, "least_direct_gap_eV": 3.25, "density_g_per_cm3": 4.92, "volume_Å3_per_atom": 34.11, "magnetic_order": "none", "formation_energy_with_spin_orbit_eV_per_atom": -0.841, "band_gap_with_spin_orbit_eV": 2.24, "least_direct_gap_with_spin_orbit_eV": 2.35, "dimensions_of_bonding": 2, "is_polar": false, "nearest_neighbours_Å": {"Bi–Cl": 2.74, "Bi–Br": 2.86}, "neighbours": {"Bi": "2 Cl at 2.74 Å and 4 Br (2 at 2.86 and 2 at 2.87 Å) [BiCl₂Br₄ octahedron]", "Br": "2 Bi at 2.86 and 2.87 Å (91° apart)", "Cl": "2 Bi at 2.74 Å (94° apart)"}, "lowest_mixture_of_other_formulas": [{"formula": "BiBr3", "space_group": "C2/m", "share_of_atoms": 0.667, "formation_energy_eV_per_atom": -0.814, "structure_is_from": "the Materials Project"}, {"formula": "BiCl3", "space_group": "Cmc2_1", "share_of_atoms": 0.333, "formation_energy_eV_per_atom": -1.23, "structure_is_from": "our own calculations"}], "energy_above_that_mixture_meV_per_atom": 13}, "notes_on_the_results": {"notes": ["DFT reaches this structure both by itself and after a learned potential has taken the relaxation's first steps. No distortion of lower symmetry was looked for, except any that an order of spins or orbitals brings, so the crystal may be unstable against one.", "Through its 4 Br and 2 Cl, Bi shares edges with 3 Bi.", "The strongest bonds, judged by their lengths, form layers, and the shortest contact between those is Br–Br at 3.83 Å.", "Learned potentials relaxed some other structures of this formula and put them higher, and DFT didn't calculate them, so one may still be lower.", "No moments survive from a start with parallel spins.", "The band gap is indirect, from a point near k = (0.22, 0.05, 0.14) to the zone-boundary point k = (0, 0, 0.5). The least direct gap lies at the zone-boundary point k = (0, 0, 0.5). Here k is in the reciprocal axes of the conventional cell."]}, "run_times": {"relaxation_and_ground_state": ["r²SCAN+rVV10 single point, 2 runs (8 atoms, spin-polarised): 15 s (36 k-points) and 33 s (30 k-points) on 4 vCPUs (AMD EPYC).", "r²SCAN+rVV10 relaxation, 4 runs (8 atoms): from 10 s (3×3×3 k-mesh, 6 steps) to 19 s (135 k-points, 4 steps) on 4 vCPUs, summing to 51 s.", "r²SCAN+rVV10 single point with band energies (8 atoms, 36 k-points, bands at 70 k-points): 6 s on 16 vCPUs (AMD EPYC).", "r²SCAN+rVV10 single point with band energies, 2 runs (8 atoms, 36 k-points): 15 s (bands at 41 k-points) and 15 s (bands at 27 k-points) on 4 vCPUs (Intel Xeon).", "r²SCAN+rVV10 single point (8 atoms, 3×3×3 k-mesh): 5 s on 4 vCPUs (Intel Xeon).", "r²SCAN+rVV10+SOC single point with band energies, 2 runs (8 atoms, 3×3×3 k-mesh): 6 s (with a search for the band edges over many further k-points) and 8 s (bands at 11 k-points) on 16 vCPUs (AMD EPYC).", "Together these used 14 vCPU-minutes."]}}